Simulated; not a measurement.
{"formula": "PbBi2Se4", "space_group": "R-3m", "property": "effective masses", "method": {"name": "r²SCAN+rVV10 without spin–orbit coupling or phonons, as the bare bands' conductivity masses, averaged over each edge's carriers at 300 K", "program": "The DFT code and BoltzTraP2 26.3.1", "known_error": "In our tests on two lead chalcogenides, of whose gaps spin–orbit coupling takes much, masses without it were about four times the measured ones or more."}, "notes": ["A carrier's mass is the harmonic mean over directions.", "The distance to the next band is the least at one k-point, among the states within 0.1 eV of the edge.", "Coordinates of k are in the reciprocal axes of the conventional cell.", "The remaining notes are on the crystal's structure and ground state.", "The ground state's two gaps alone don't show whether spin–orbit coupling has inverted the bands.", "Without spin–orbit coupling, the gap in r²SCAN+rVV10 of a compound of Pb, Bi or Po can be far wider than the real one, as it is in PbTe and Bi₂Te₃.", "With spin–orbit coupling a gap in r²SCAN+rVV10 is usually too narrow, unless the bands are inverted, so it needn't be nearer the real one than the gap without."], "caution": "Some of these results are doubtful; see the notes after them.", "values": {"electron_mass_mₑ": 0.2, "electron_masses_by_direction_mₑ": {"in the ab plane": 0.14, "along c": 0.94}, "electron_density_of_states_mass_mₑ": 0.24, "effective_density_of_conduction_states_at_300_K_per_cm3": 2.9e+18, "conduction_bottom_at": "zone-boundary point k = (0, 0, 1.5)", "distance_to_the_next_conduction_band_eV": 0.79, "hole_mass_mₑ": 0.38, "hole_masses_by_direction_mₑ": {"in the ab plane": 0.3, "along c": 0.8}, "hole_density_of_states_mass_mₑ": 0.37, "effective_density_of_valence_states_at_300_K_per_cm3": 5.7e+18, "valence_top_at": "zone-boundary point k = (0, 0, 1.5)", "distance_to_the_next_valence_band_eV": 0.6}, "structure": {"cell": {"a": 4.193, "c": 39.977}, "sites": [["Pb", "3a", 0, 0, 0], ["Bi", "6c", 0, 0, 0.4275], ["Se", "6c", 0, 0, 0.1321], ["Se", "6c", 0, 0, 0.2872]], "relaxed_in": "r²SCAN+rVV10", "starting_structure": "a calculated one from the Materials Project"}, "ground_state": {"method": "r²SCAN+rVV10", "program": "dft", "energy_above_hull_meV_per_atom": 1, "magnetic_order": "none"}, "notes_on_the_results": {"notes": ["Spin–orbit coupling, which is left out, takes much of HSE06's gap, so the real masses may be far from these, and even several times lighter.", "Spin–orbit coupling may invert these bands, which would make these masses false."]}, "run_times": {"this_property": ["r²SCAN+rVV10 single point with band energies, 2 runs (7 atoms, 128 k-points): 7 s (bands at 42 k-points) and 14 s (bands at 44 k-points) on 4 vCPUs (AMD EPYC).", "r²SCAN+rVV10 single point with band energies, 4 runs (7 atoms, 128 k-points): from 6 s to 11 s (both of those: bands at 320 k-points) on 16 vCPUs, summing to 32 s.", "BoltzTraP2, band interpolation and Boltzmann transport (7 atoms, 2 bands, 476 irreducible k-points): 19 s on 4 vCPUs (Intel Xeon).", "Together these used 11 vCPU-minutes."]}}